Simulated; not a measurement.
{"formula": "Na4Cr3VO8", "space_group": "R-3m", "property": "altermagnetism and spin splitting", "method": {"name": "r²SCAN+U (U = 1 eV on Cr and 1 eV on V)", "program": "dft", "known_error": "Its classing of a given order agreed with a second analysis for all 137 antiferromagnets in our tests, so it is as sure as the calculated order and structure."}, "notes": ["These values belong to the calculated collinear order, which may well not be the real one, and another order would have others.", "The remaining notes are on the crystal's structure and ground state.", "In our tests on oxides, the gap in r²SCAN with a U missed measured ones by 0.5 eV on average, and was about as often too wide as too narrow.", "r²SCAN+U can choose the wrong magnetic order, or give one to a crystal that really has none."], "caution": "The crystal's structure or ground state is in some doubt; see the notes after the results.", "structure": {"cell": {"a": 5.973, "c": 15.919}, "sites": [["Na", "3a", 0, 0, 0], ["Na", "9e", 0.5, 0, 0], ["Cr", "9d", 0.5, 0, 0.5], ["V", "3b", 0, 0, 0.5], ["O", "6c", 0, 0, 0.2328], ["O", "18h", 0.1654, 0.8346, 0.0999]], "relaxed_in": "r²SCAN+U (U = 1 eV on Cr and 1 eV on V)", "starting_structure": "a calculated one from the Alexandria database"}, "values": {"is_altermagnet": false, "largest_spin_moment_within_a_sphere_μB": 2.45}, "ground_state": {"method": "r²SCAN+U", "program": "dft", "energy_above_hull_meV_per_atom": 5, "magnetic_order": "antiferromagnetic", "kind_of_order_is_decided_in_this_method": false}, "notes_on_the_results": {"notes": ["In the calculated order, spins are opposed in 2/3 of the Cr–Cr pairs at 2.99 Å and in 2/3 of the Cr–V pairs at 2.99 Å. The real crystal's pattern can be another.", "It isn't an altermagnet, since a translation takes one spin's atoms to the other's, which makes the two spins' bands the same at every k-point. None of the orders that were searched is one.", "The remaining notes are on the crystal's structure and ground state.", "The magnetic order is undecided, since the lowest states are too close to rank with confidence.", "The magnetic order is in doubt, since the runs that ranked the orders may have filled the orbitals differently.", "In its magnetic order, a distortion strains the crystal by up to 0.3% and shifts atoms by up to 0.01 Å, which is averaged out in the structure that is given."]}}